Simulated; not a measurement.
{"formula": "Mg5Rh", "space_group": "C2/m", "property": "optical response and colour of a metal", "method": {"name": "r²SCAN", "program": "dft", "known_error": "In our tests on 21 metals, its reflectance near 633 nm missed the measured one by 4 percentage points in the median, but by 19 to 28 in copper, TiN and AuAl₂, and in an earlier test by 38 in VN."}, "notes": ["The spectrum is that of independent particles, without local fields or spin–orbit coupling. The free electrons' damping isn't calculated, but taken as 0.1 eV. The transitions between bands are smeared by 0.1 eV, and their lifetimes, which would smooth peaks and dips, are left out.", "A reflectance is a flat surface's at normal incidence, and the colour is that of its mirror reflection in daylight. They and ε are means over polarisations. The film is free-standing and has that mean ε, and the sunlight is AM1.5G. The sphere is far smaller than the wavelength, and a value for a range is a mean over photon energy. The dip is the lowest clear local minimum from 390 to 750 nm, and its place is only rough.", "The lowest plasmon is taken as the first energy at which ε₁ rises through zero with an ε₂ under 2, or under 5 if that zero is sharp. The strongest peak of energy loss can lie far higher. Over 8 eV ε₁ often grazes zero, so the plasmon can be many eV wide, and another zero could have counted. Its energy hasn't been tested against measurement."], "caution": "The crystal's structure or ground state is in some doubt; see the notes after the results.", "structure": {"cell": {"a": 10.665, "b": 3.252, "c": 7.167, "beta": 110.28}, "sites": [["Mg", "2a", 0, 0, 0], ["Mg", "4i", 0.3385, 0, 0.2057], ["Mg", "4i", 0.357, 0, 0.6409], ["Rh", "2c", 0, 0, 0.5]], "relaxed_in": "r²SCAN", "starting_structure": "a calculated one from the Alexandria database"}, "values": {"unscreened_plasma_energy_of_free_electrons_eV": 5.17, "least_unscreened_plasma_energy_over_polarisations_eV": 4.35, "polarisation_of_plasmon_and_onset": "in the direction in which the crystal conducts best", "lowest_plasmon_eV": 11.16, "interband_onset_eV": null, "reflectance_percent": {"450 nm": 69, "550 nm": 65, "633 nm": 63, "650 nm": 63}, "permittivity_at_633_nm": {"ε1": -7.8, "ε2": 19}, "dip_in_reflectance": {"wavelength_nm": 620, "reflectance_percent": 63}, "interband_ε2": {"0.5 eV": 71, "0.75 eV": 54, "1 eV": 38, "1.25 eV": 31, "1.5 eV": 23, "2 eV": 19, "3 eV": 10, "5 eV": 2.6}, "plasmonic_quality_−ε1/ε2_at_633_nm": 0.4, "colour_CIELAB": {"L*": 85, "a*": -1, "b*": -3, "C*": 3}, "sunlight_absorbed_by_an_opaque_piece_percent": 31, "daylight_through_a_10_nm_film_percent": 20, "width_of_hyperbolic_range_eV": 0.0, "absorption_of_a_small_sphere_in_water_um2_per_um3": {"400 to 700 nm": 13, "700 to 1350 nm": 4.7}, "mean_interband_ε2_from_800_to_2500_nm": 42}, "ground_state": {"method": "r²SCAN", "program": "dft", "energy_above_hull_meV_per_atom": 42, "magnetic_order": "none"}, "notes_on_the_results": {"notes": ["The free electrons' plasma energy is 5.17 eV (6.1 at 5° from c, 4.9 nearly perpendicular to the bc plane and 4.4 along b). The plasmon is given for light polarised in the direction in which the crystal conducts best. With the transitions between bands, the lowest plasmon lies at 11.16 eV, where that polarisation's ε₁ rises through zero and ε₂, with the free electrons' part, is 0.58.", "For light polarised in the direction in which the crystal conducts best, the ε₂ of the transitions between bands is already over 1 at 0.3 eV, the lowest energy that is looked at, so no onset is given. A clear window, in which it stays under 1 just above the plasmon, is looked for only where the plasmon lies under 5 eV.", "At 633 nm, by axis, ε is −16 + 21i at 23° from a, −12 + 18i at 43° from c and 4.7 + 19i along b. Depending on the polarisation, the reflectance runs from 49 to 71%, a contrast of 22 points.", "The absorption of a small sphere of it in water has no strong, clear peak between 0.5 and 5 eV, but rises to 196 μm² per μm³ by 5 eV. The sphere's plasmon needs ε₁ near −3.5 and a small ε₂.", "From 1.62 eV to 2.26 eV, ε₁ is negative for one polarisation and positive for another. But to count as hyperbolic it has to be larger in size than ε₂ in both, and no such range is 0.05 eV wide. Within that stretch it comes nearest at 2.00 eV, where ε is −16 + 20i at 23° from a and 5.1 + 20i along b.", "The remaining notes are on the crystal's structure and ground state.", "Learned potentials relaxed some other structures of this formula and put them higher, and DFT didn't calculate them, so one may still be lower."]}, "run_times": {"this_property": ["r²SCAN single point with independent-particle optics (6 atoms, 525 k-points, 75 bands, k·p interpolation between the k-points): 68 s on 4 vCPUs (AMD EPYC)."]}}